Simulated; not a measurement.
{"fragment": "Ir(cyclo[C(CHCH3)CHCHCHCH])(cod)", "formula": "IrC15H20", "abbreviations": {"cod": "1,5-cyclooctadiene, C8H12"}, "face": "Ir(211)", "about": "Part of a network of reactions for the thermal atomic layer deposition of Ir on itself. The slab was cut from the crystal at rev-vdW-DF2's lattice (a = 3.859 Å), and is 8.5 Å thick, with its lowest 50% of atoms held. It has (111) terraces three atoms wide, between (100) steps. In rev-vdW-DF2's tests of this slab with Cl, CO and an adatom, a finer k-mesh than the energies' moved an energy of adsorption by up to 0.008 eV (0.4%), a wider cell (where the site was the same) by 0.009 eV (0.5%), and more held layers by 0.02 eV (1.2%), where the percentages are of those energies' mean size.", "method": "Plane-wave PAW DFT. rev-vdW-DF2 made the structures and vibrations, from starts that learned potentials proposed, and r²SCAN+rVV10, optB88-vdW and RPBE are single points on those structures. optB88-vdW is close kin to rev-vdW-DF2, so their agreement shows little, and RPBE has no dispersion, so it binds large fragments too weakly. A star marks what is adsorbed. Each fragment is alone in its cell on a clean face, where a film that grows is crowded and rough. Energies are electronic, with no zero-point energy unless they say so. The slab is Ir120, with its lowest 60 atoms held, in a cell of 1.82 nm² by 27.5 Å, with a dipole correction. Its k-mesh is 2×2 shifted for structures and 2×2 shifted for energies, which are extrapolated from a Gaussian smearing of 0.2 eV. Each energy had a search for lower electronic states. rev-vdW-DF2's also tested for a magnet, and the other methods have spin only where it found one. Free molecules and solids were relaxed in rev-vdW-DF2 too, in cells and meshes of their own, and each method has one cutoff for them and the slab. Atoms count as bonded within 1.22 times the sum of their covalent radii plus 0.1 Å, and hollows of different stacking aren't told apart. Wavenumbers are with the slab held still, so by the reduced mass the stretch of a bond to one of its atoms is too low, by up to about half where that atom is much the lighter.", "search": "The learned potential PET-MAD relaxed 112 starts, which were made by docking it at random sites. It then tried 96 changes to the lowest. Another learned potential relaxed 144 more starts. DFT relaxed 5 of the proposed structures. Its state came from none of those searches' starts, but from a second search or a saddle's descent.", "known_errors": ["Against 9 binding energies of H, O and small molecules on Ru, Rh and Ir, derived from measurements, the mean absolute error was 0.33 eV (29% of the mean size) in rev-vdW-DF2, 0.49 (43%) in r²SCAN+rVV10, 0.33 (29%) in optB88-vdW and 0.29 (25%) in RPBE. In rev-vdW-DF2, all of them were too strong. RPBE's error is mostly that of NH₃ and two alkanes, which it binds too weakly or not at all. In rev-vdW-DF2, 7 differences between them of over 0.2 eV (0.61 on average) were 25% off, and 100% had the right sign. So rev-vdW-DF2 missed our pass mark (0.2 eV and 25%, with differences under 50% off and 85% right in sign). Trends between faces are barely tested. No measured case had a halogen, a precursor or a large ligand, or was on Mo or a compound.", "In all 26 whole reactions that were checked against tabulated enthalpies (of metal halides, carbonyls and RuO₄), all four methods put the way from the gaseous precursor to the film too far uphill, by a mean 1.6 to 1.9 eV a molecule (47% to 57% of the mean size). Their spread doesn't show this error, and how it's shared among the steps is unknown.", "A random 75 early fragments were searched again, about three times as hard and from another seed. In rev-vdW-DF2 that found a state over 0.1 eV lower (3% of a mean formation energy) in 6 of them, by at most 0.8 eV. The larger ones among them had had about 50 to 65 starts on PET-MAD, where later ones have 112."], "first_starts_that_became_something_else_on_PET-MAD": {"Ir(cyclo[C(CHCH3)CCHCHCH])(cod)* + H*": 7, "IrH(cyclo[CCH2CH2CHCHCH2CH2CH])(cyclo[C(CHCH3)CCHCHCH])* + H*": 3, "Ir(cyclo[C(CHCH3)CHCCHCH])(cod)* + H*": 3, "Ir(cyclo[C(CCH3)CHCHCHCH])(cod)* + H*": 2, "others": 6}, "formation_energy_eV": {"reaction": "Ir(solid) + 15 CH4(g) → Ir(cyclo[C(CHCH3)CHCHCHCH])(cod)* + 20 H2(g)", "rev-vdW-DF2": 10.7, "r²SCAN+rVV10": 11.87, "optB88-vdW": 10.81, "RPBE": 16.31, "range": "5.61 eV, 45% of their mean size (1.17 eV without RPBE)", "signs": "agree"}, "in_rev-vdW-DF2": {"bonded": "Ir to 5 Ir; C to 1 Ir (×8)", "bonds_to_the_slab_Å": {"Ir1–Ir(s)": [2.63, 2.63, 2.67, 2.73, 2.8], "C8–Ir(s)": [2.18], "C9–Ir(s)": [2.15], "C11–Ir(s)": [2.22], "C13–Ir(s)": [2.13], "C15–Ir(s)": [2.23], "C19–Ir(s)": [2.16], "C27–Ir(s)": [2.13], "C29–Ir(s)": [2.11]}, "own_bonds_Å": {"Ir1–C6": 2.17, "C2–C6": 1.53, "C6–C8": 1.5, "C8–C9": 1.46, "C9–C11": 1.5, "C11–C13": 1.5, "C8–C15": 1.48, "C13–C15": 1.45, "Ir1–C17": 2.16, "C17–C19": 1.53, "C19–C21": 1.54, "C21–C24": 1.54, "C24–C27": 1.52, "C27–C29": 1.51, "C29–C31": 1.53, "C17–C34": 1.54, "C31–C34": 1.55}, "bader_charge_e": -0.35, "bader_charges_e": {"Ir1": 0.21, "C2": 0.03, "C6": -0.08, "C8": -0.07, "C9": -0.1, "C11": -0.08, "C13": -0.09, "C15": -0.1, "C17": -0.11, "C19": -0.1, "C21": 0.03, "C24": 0.04, "C27": -0.11, "C29": -0.12, "C31": 0.04, "C34": 0.02}, "work_function_eV": {"clean": 5.53, "with_it": 4.53}, "d_band_centre_of_the_bonded_atoms_when_clean_eV": -2.09, "largest_move_of_a_slab_atom_Å": 0.16, "wavenumbers_cm-1": "55 80 94 102 126 139 140 150 158 183 204 224 228 239 264 294 319 321 339 376 383 404 419 457 476 490 525 531 565 594 608 645 656 706 738 750 779 786 803 812 820 841 843 869 875 899 900 912 938 944 952 968 971 985 1012 1023 1025 1046 1063 1091 1096 1127 1129 1165 1176 1184 1198 1225 1233 1243 1244 1259 1277 1282 1290 1294 1311 1317 1325 1333 1349 1363 1382 1394 1401 1435 1437 1438 2783 2798 2836 2872 2874 2886 2891 2893 2897 2907 2915 2925 2951 2956 2974 3018 3018 3082 3084 3094", "poses_and_their_eV_above_it_on_the_structures_mesh": [["Ir to 5 Ir; C to 1 Ir (×8)", 0.0], ["Ir to 5 Ir; C to 1 Ir (×8)", 0.18], ["Ir to 5 Ir; C to 1 Ir (×7)", 0.5], ["Ir to 5 Ir; C to 1 Ir (×7); H to 1 Ir", 0.82], ["Ir to 5 Ir; C to 1 Ir (×6)", 0.84]], "structure_Å": "Ir1 0.00 0.00 0.87; C2 -1.30 -0.19 3.75; H3 -1.87 0.31 4.55; H4 -0.38 -0.58 4.19; H5 -1.90 -1.05 3.40; C6 -1.02 0.79 2.61; H7 -0.26 1.54 2.92; C8 -2.24 1.49 2.13; C9 -3.53 0.87 1.87; H10 -3.80 -0.13 2.19; C11 -4.58 1.91 1.63; H12 -5.58 1.76 2.05; C13 -3.88 3.21 1.92; H14 -4.41 4.06 2.35; C15 -2.47 2.96 2.12; H16 -1.77 3.65 2.59; C17 1.46 -1.05 2.08; H18 0.83 -1.43 2.90; C19 1.94 -2.32 1.39; H20 1.00 -2.84 1.10; C21 2.62 -3.39 2.27; H22 1.93 -3.60 3.11; H23 2.61 -4.32 1.65; C24 4.04 -3.23 2.85; H25 4.46 -4.24 2.97; H26 3.96 -2.81 3.87; C27 5.05 -2.38 2.09; H28 6.08 -2.64 2.40; C29 4.87 -0.88 2.12; H30 5.85 -0.40 2.31; C31 3.84 -0.27 3.08; H32 3.79 -0.90 3.99; H33 4.24 0.70 3.41; C34 2.39 0.04 2.62; H35 1.88 0.50 3.49; H36 2.49 0.85 1.88; Ir(s) -0.14 1.43 -1.34; Ir(s) 0.40 -1.30 -1.42; Ir(s) 2.27 0.51 -0.69; Ir(s) -2.43 0.92 0.03; Ir(s) -1.78 -1.73 0.03; Ir(s) -4.87 1.87 -0.57; Ir(s) -2.96 3.67 0.05; Ir(s) 2.80 -2.16 -0.59; Ir(s) 5.22 -3.05 0.08; Ir(s) 4.65 -0.39 0.08"}, "notes_on_the_results": {"doubts": ["It has a ring that lies on the slab, and holds its Ir by only one carbon, so it's well on the way to splitting."]}, "run_times": ["a search for a fragment's poses with the learned potential PET-MAD (156 atoms): 1,945 s on 16 vCPUs (AMD EPYC).", "relaxations with a learned potential, and not DFT (156 atoms): 42 s on one shared H100.", "rev-vdW-DF2 relaxation of a slab, 6 runs (120 to 156 atoms): 117 to 1,081 s each on 16 vCPUs (AMD EPYC, Intel Xeon).", "rev-vdW-DF2 single point on a slab, with a search for lower electronic states, 3 runs (120 to 156 atoms): 104 to 699 s each on 16 vCPUs (AMD EPYC).", "r²SCAN+rVV10 single point on a slab, with a search for lower electronic states, 2 runs (120 to 156 atoms): 272 to 311 s each on 16 vCPUs (AMD EPYC).", "optB88-vdW single point on a slab, with a search for lower electronic states, 2 runs (120 to 156 atoms): 104 to 120 s each on 16 vCPUs (AMD EPYC).", "RPBE single point on a slab, with a search for lower electronic states, 2 runs (120 to 156 atoms): 76 to 84 s each on 16 vCPUs (AMD EPYC).", "rev-vdW-DF2 force constants of an adsorbate by finite differences in the DFT code, 6 runs (156 atoms): 1,520 to 5,143 s each on 16 vCPUs (AMD EPYC, Intel Xeon)."]}